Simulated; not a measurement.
{"formula": "C4H13Cl2N5O2", "space_group": "C2/c", "property": "refractive index and optical absorption", "method": {"name": "r²SCAN+rVV10 by independent particles, moved to HSE06's gap, without excitons, local fields, phonons or spin–orbit coupling", "program": "dft", "known_error": "In our tests on three crystals of molecules or rare-gas atoms the refractive index was 6 to 9% too high, partly because their relaxed cells are denser than the measured ones."}, "notes": ["Local fields, which are strong in a molecule or a molecular ion, would lower the index most along its bonds, and can halve the birefringence, though they hardly changed a carbonate's.", "The onsets rest on HSE06's gap, which is too narrow in such crystals, and leave out excitons, which lower a real edge and so take back much of that error, or reverse it. In our two tests, that gap lay 0.3 and 0.4 eV above the measured edge of absorption.", "Coordinates of k are in the reciprocal axes of the conventional cell.", "The remaining notes are on the crystal's structure and ground state.", "In a crystal of molecules, the gap in r²SCAN+rVV10 was typically 35 to 45% narrower than by G₀W₀ in our tests."], "structure": {"cell": {"a": 13.697, "b": 8.398, "c": 9.258, "beta": 109.71}, "sites": [["C", "4e", 0, 0.0106, 0.25], ["C", "4e", 0, 0.6804, 0.25], ["C", "8f", 0.0596, 0.2351, 0.8785], ["H", "4e", 0, 0.5519, 0.25], ["H", "8f", 0.0463, 0.2299, 0.3434], ["H", "8f", 0.1058, 0.0112, 0.9693], ["H", "8f", 0.1252, 0.4211, 0.0183], ["H", "8f", 0.1648, 0.2316, 0.0949], ["H", "8f", 0.1594, 0.2955, 0.5712], ["H", "8f", 0.183, 0.3807, 0.4371], ["O", "8f", 0.1275, 0.3606, 0.4802], ["N", "4e", 0, 0.1664, 0.25], ["N", "8f", 0.0561, 0.0715, 0.8751], ["N", "8f", 0.1196, 0.3002, 0.0082], ["Cl", "8f", 0.2154, 0.053, 0.6773]], "relaxed_in": "r²SCAN+rVV10", "starting_structure": "a measured one from the Crystallography Open Database"}, "values": {"refractive_index_at_long_wavelengths": 1.69, "electronic_permittivity": 2.87, "refractive_index_at_589_nm": 1.73, "refractive_index_at_589_nm_by_polarisation": {"at 20° from a": 1.53, "along b": 1.75, "at 40° from c": 1.88}, "birefringence_at_long_wavelengths": 0.308, "birefringence_at_589_nm": 0.353, "abbe_number": 27, "onset_of_direct_absorption_at_1_per_μm_eV": 4.88, "onset_above_band_gap_eV": 0.1, "onset_of_direct_absorption_at_10_per_μm_eV": 4.88, "direct_absorption_at_589_nm_per_μm": 0, "efficiency_of_an_ideal_solar_cell_0.5_μm_thick_by_direct_absorption_percent": 0.0}, "ground_state": {"method": "r²SCAN+rVV10", "program": "dft", "energy_above_hull_meV_per_atom": 75, "magnetic_order": "none"}, "notes_on_the_results": {"notes": ["Every transition is moved up by 0.82 eV, which makes the least direct gap 4.88 eV, as in HSE06. The band gap in HSE06 is 4.78 eV, and without phonons nothing is absorbed between the two.", "The transition across r²SCAN+rVV10's least direct gap, at the zone-boundary point k = (0.5, 0.5, −0.5), is allowed: its Kane energy 2|p|²/m is 1.87 eV, as a mean over polarisations.", "Some polarisation reaches 1 per μm at 4.88 eV, and at 5.90 eV all of them do, a spread of 1.02 eV. The first polarisation lies at 40° from c and the last at 20° from a, 89° apart. In between, the strongest absorption falls back to 0.00 per μm, at 5.70 eV.", "Up to 12 eV, the mean ε₂, smoothed by 0.1 eV, has peaks of 5.3 at 5.0 eV, 4.3 at 6.8 eV, 1.2 at 8.4 eV and 2.6 at 10.7 eV.", "The remaining notes are on the crystal's structure and ground state.", "Its volume ends 5% smaller than in the measured structure from which it began. The calculation leaves out thermal and zero-point expansion."]}, "run_times": {"this_property": ["HSE06 single point with band energies (52 atoms, 15 k-points, bands at 5 k-points): 23 s on 16 vCPUs (AMD EPYC).", "r²SCAN+rVV10 single point with independent-particle optics (52 atoms, 36 k-points, 203 bands, k·p interpolation between the k-points): 26 s on 16 vCPUs (AMD EPYC).", "r²SCAN+rVV10 single point with independent-particle optics (52 atoms, 36 k-points, 1 k-point for the optics, 78 empty bands): 20 s on 16 vCPUs (AMD EPYC).", "Together these used 18 vCPU-minutes."]}}